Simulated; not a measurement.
{"formula": "SrMgSn", "space_group": "Pnma", "property": "optical response and colour of a metal", "method": {"name": "r²SCAN", "program": "dft", "known_error": "In our tests on 21 metals, its reflectance near 633 nm missed the measured one by 4 percentage points in the median, but by 19 to 28 in copper, TiN and AuAl₂, and in an earlier test by 38 in VN."}, "notes": ["The spectrum is that of independent particles, without local fields or spin–orbit coupling. The free electrons' damping isn't calculated, but taken as 0.1 eV. The transitions between bands are smeared by 0.1 eV, and their lifetimes, which would smooth peaks and dips, are left out.", "A reflectance is a flat surface's at normal incidence, and the colour is that of its mirror reflection in daylight. They and ε are means over polarisations. The film is free-standing and has that mean ε, and the sunlight is AM1.5G. The sphere is far smaller than the wavelength, and a value for a range is a mean over photon energy."], "caution": "Some of these results are doubtful; see the notes after them.", "structure": {"cell": {"a": 8.207, "b": 4.887, "c": 8.863}, "sites": [["Sr", "4c", 0.011, 0.25, 0.1892], ["Mg", "4c", 0.1469, 0.25, 0.5674], ["Sn", "4c", 0.2788, 0.25, 0.8929]], "relaxed_in": "r²SCAN", "starting_structure": "a measured one from the Crystallography Open Database"}, "values": {"unscreened_plasma_energy_of_free_electrons_eV": null, "polarisation_of_plasmon_and_onset": "none, as they are those of the mean ε", "lowest_plasmon_eV": null, "interband_onset_eV": null, "reflectance_percent": {"450 nm": 55, "550 nm": 56, "633 nm": 53, "650 nm": 53}, "permittivity_at_633_nm": {"ε1": 17, "ε2": 26}, "interband_ε2": {"0.5 eV": 1.7, "0.75 eV": 1.2, "1 eV": 1.3, "1.25 eV": 4.1, "1.5 eV": 15, "2 eV": 26, "3 eV": 18, "5 eV": 4.5}, "colour_CIELAB": {"L*": 79, "a*": -2, "b*": 0, "C*": 2}, "sunlight_absorbed_by_an_opaque_piece_percent": 50, "daylight_through_a_10_nm_film_percent": 15, "width_of_hyperbolic_range_eV": 0.0, "absorption_of_a_small_sphere_in_water_um2_per_um3": {"400 to 700 nm": 10, "700 to 1350 nm": 1.3}, "mean_interband_ε2_from_800_to_2500_nm": 3.9}, "ground_state": {"method": "r²SCAN", "program": "dft", "energy_above_hull_meV_per_atom": 0, "magnetic_order": "none"}, "notes_on_the_results": {"notes": ["In this method it is a semimetal, whose few free carriers depend on how the Fermi level is smeared. Their plasma energy comes out about 0.2 eV (0.2 along a, 0.3 along b and 0.1 along c), which is too rough to count as a value, and the plasmon gets none either.", "Up to 8 eV, the mean ε₂ of the transitions between bands has a local peak of 30 at 2.2 eV. It is already over 1 at 0.3 eV, the lowest energy that is looked at, so no onset is given.", "At 633 nm, depending on the polarisation, it reflects 51% along a, 51% along b and 57% along c, a contrast of 6 points.", "The absorption of a small sphere of it in water has no strong, clear peak between 0.5 and 5 eV, but rises to 119 μm² per μm³ by 5 eV. The sphere's plasmon needs ε₁ near −3.5 and a small ε₂.", "From 2.27 eV to 2.98 eV, ε₁ is negative for one polarisation and positive for another. But to count as hyperbolic it has to be larger in size than ε₂ in both, and no such range is 0.05 eV wide. Within that stretch it comes nearest at 2.44 eV, where ε is 6.2 + 27i along a, 4.7 + 22i along b and −6.3 + 29i along c.", "The remaining notes are on the crystal's structure and ground state.", "The ground state's bands, in r²SCAN, touch or overlap only slightly, and that functional can close a real gap."]}, "run_times": {"this_property": ["r²SCAN single point with independent-particle optics (12 atoms, 90 k-points, 116 empty bands): 20 min on 4 vCPUs (AMD EPYC)."]}}